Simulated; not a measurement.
{"formula": "Sr2LaAg3", "space_group": "Cmmm", "property": "electric field gradients and quadrupole couplings", "method": {"name": "r²SCAN", "program": "dft", "known_error": "In our tests on 74 crystals, 83 quadrupole couplings of various elements lay typically 10% from the measured ones, and within 25% four times in five, though small ones can be far off."}, "notes": ["The gradients are for atoms at rest. Vzz is the tensor's principal value of largest size. A coupling is the size of eQVzz/h, for the isotope's tabulated quadrupole moment Q (Stone, IAEA, INDC(NDS)-0833, 2021). A site's number counts its element's sites in the structure's order."], "caution": "Some of these results are doubtful; see the notes after them.", "values": {"sites": {"Sr1": {"Vzz_1e21_V_per_m2": 0.92, "asymmetry": 0.46, "isotope": "87Sr", "quadrupole_coupling_size_MHz": 6.75, "highest_NQR_line_MHz": 1.11}, "Sr2": {"Vzz_1e21_V_per_m2": -0.83, "asymmetry": 0.45, "isotope": "87Sr", "quadrupole_coupling_size_MHz": 6.1, "highest_NQR_line_MHz": 1.0}, "Sr3": {"Vzz_1e21_V_per_m2": -1.71, "asymmetry": 0.45, "isotope": "87Sr", "quadrupole_coupling_size_MHz": 12.6, "highest_NQR_line_MHz": 2.06}, "La": {"Vzz_1e21_V_per_m2": -0.83, "asymmetry": 0.7, "Vzz_axis": "along a", "isotope": "139La", "quadrupole_coupling_size_MHz": 4.14, "highest_NQR_line_MHz": 0.842}, "Ag1": {"Vzz_1e21_V_per_m2": 1.3, "asymmetry": 0.37}, "Ag2": {"Vzz_1e21_V_per_m2": -1.09, "asymmetry": 0.03}}}, "structure": {"cell": {"a": 5.466, "b": 16.469, "c": 7.748}, "sites": [["Sr", "2a", 0, 0, 0], ["Sr", "2d", 0, 0, 0.5], ["Sr", "4i", 0, 0.3327, 0], ["La", "4j", 0, 0.3348, 0.5], ["Ag", "4l", 0, 0.5, 0.2593], ["Ag", "8n", 0, 0.1725, 0.2745]], "relaxed_in": "r²SCAN", "starting_structure": "a calculated one from the Alexandria database"}, "ground_state": {"method": "r²SCAN", "program": "dft", "energy_above_hull_meV_per_atom": 36, "magnetic_order": "none"}, "notes_on_the_results": {"notes": ["At La, a coarser mesh of k-points changes the gradient by 6%.", "At Sr1, Sr2, Sr3, Ag1 and Ag2, a coarser mesh of k-points may change the gradient by up to a quarter, or by 0.04 × 10²¹ V/m² where it is small."]}, "run_times": {"this_property": ["r²SCAN single point with electric field gradients, 2 runs (12 atoms): 13 s (540 k-points) and 13 s (270 k-points) on 16 vCPUs (AMD EPYC)."]}}